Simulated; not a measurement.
{"material": "amorphous W₆₇Si₃₃", "nominal_atomic_percent": {"Si": 33.0, "W": 67.0}, "how_its_cells_were_made": "The learned potential PET-MAD-S 1.6 cooled 6 melts of about 100 atoms (starting temperature 2800 to 3300 K) at 31 to 36 K/ps, with its pressure corrected to DFT's, to 45% of their starting temperature, and then to 300 K in a few ps. VASP, in r²SCAN at one k-point, without spin, then relaxed each glass's atoms and volume at 0 K. So fast a quench leaves more disorder than a real glass has, and the composition may really crystallise or unmix.", "cells": 6, "density": {"method": "The volume that VASP's r²SCAN gave after the learned potential's quench.", "known_error": "Against 31 measured amorphous metals it was 3% high on average, and its root-mean-square error in a change was 9%.", "g_per_cm3": 14.6}, "resistivity": {"method": "Calculated by the Kubo–Greenwood formula, in r²SCAN without spin, by our plane-wave PAW DFT code, at 500 eV on a shifted 3×3×3 mesh. The formula's delta function is broadened to a half-width of 0.1 eV at 1/e of its height. The cells' conductivities are averaged over the axes and then over the cells. The structure is VASP's relaxed one, with no thermal motion, so the temperature enters only by the Fermi function. Spin–orbit coupling, localisation beyond the cell, and a real sample's impurities, voids and surfaces are left out.", "known_error": "It narrowly missed our bar on 93 measured amorphous metals with under 40% of Mn, Fe and Co. It was about 10% low on average, and the root-mean-square error of the logarithm was 26% (32% among films), against 53% for one constant. By a split made afterwards, the 71 that are based on transition metals give 21% against 28%, with 83% of clearly different pairs in the right order, where our bar is 85%. All ten that measure over 300 µΩ cm came out at 0.4 to 0.7 of that. Only one of the 93 held nitrogen, and none was a boride or phosphide of an early transition metal.", "numerical_tests": "In tests on other cells, a 4×4×4 mesh moved seven resistivities by −2 to +7%. In PBEsol, 200 atoms moved three glasses' by about 1%, and raised a better conductor's by 19%. Our own sum on VASP's matrix elements agreed within 3% in three cells, in r²SCAN and PBEsol.", "cautions": ["Some of these results are doubtful; see the notes after them."], "at_300_k_microohm_cm": 184.0, "its_standard_error_over_the_cells": 3.0, "by_cell_microohm_cm": {"1": 183.0, "2": 175.0, "3": 189.0, "4": 198.0, "5": 185.0, "6": 176.0}, "at_other_broadenings_microohm_cm": {"0.05 eV": 194.0, "0.2 eV": 174.0, "0.4 eV": 164.0}, "notes_on_the_results": {"cautions": ["In cells 1, 2, 3, 4 and 5, the program found no broadening at which the conductivity is level at 300 K.", "Among the checked alloys that were calculated at 100 to 200 µΩ cm, one constant did as well as this method (22%), so a small difference from another such alloy may not be real."]}}, "thermal_conductivity": {"method": "The electrons' part is from the same Kubo–Greenwood sums, in r²SCAN without spin, by our plane-wave PAW DFT code. The vibrations' part is by the harmonic theory of Allen and Feldman, in r²SCAN without spin, by our plane-wave PAW DFT code. That relaxed the atoms of cells 1 and 2 again, and found the force constants by perturbation theory, at 500 eV and Γ with the levels smeared by 0.2 eV. They were interpolated to 4×4×4 wavevectors, and the theory's delta function was given a standard deviation of 0.52 meV. The structure is frozen at every temperature. Anharmonicity and the long free paths of sound waves are left out.", "known_error": "It failed our check on 17 totals from laboratories, with a root-mean-square error of the logarithm of 44%, against 42% for a guess from one resistivity for all. Without one paper's three Fe–Sn films, whose values are indirect, those are 27 and 39%. By a split made afterwards, the seven non-magnetic ones, all bulk glasses of Zr or Pd, give 9 and 15%, but are too few to judge by. The electrons' part has the resistivity's error. In five non-magnetic glasses the vibrations' part was 0.4 to 0.8 of what the measured total leaves after the Wiedemann–Franz law. Only room temperature was compared.", "total_at_300_k_w_per_m_k": 4.57, "electrons_part_at_300_k_w_per_m_k": 4.08, "their_lorenz_number_v2_per_k2": 2.5e-08, "vibrations_part_at_300_k_w_per_m_k": 0.49, "total_by_temperature_w_per_m_k": {"100 K": 1.73, "150 K": 2.46, "200 K": 3.16, "250 K": 3.86, "300 K": 4.57, "400 K": 6.01, "500 K": 7.48, "600 K": 8.97}}, "thermopower": {"method": "The same Kubo–Greenwood sums, in r²SCAN without spin, by our plane-wave PAW DFT code.", "known_error": "It isn't converged in the mesh or the broadening, and halving or doubling that flipped its sign in about a third of 270 alloys. In three papers' nine glasses, eight of them based on Ca or Ga, its sign was right, and its root-mean-square error was 4 µV/K, against 6 for guessing zero. It didn't follow their changes with composition.", "at_300_k_microvolt_per_k": -1.9, "its_standard_error_over_the_cells": 3.0, "at_other_broadenings_microvolt_per_k": {"0.05 eV": -4.1, "0.2 eV": -1.5}}, "density_of_states": {"method": "Our sums over the same levels, in r²SCAN without spin, by our plane-wave PAW DFT code, each broadened by exp(−x²/s²) with s = 0.15 eV, and counting both spins.", "known_error": "It wasn't checked against measurements. A measured Sommerfeld coefficient is larger than the bare one, by the electrons' coupling to vibrations and spins.", "at_the_fermi_level_per_ev_and_atom": 0.51, "bare_sommerfeld_coefficient_mj_per_k2_and_mole_of_atoms": 1.2, "by_depth_below_the_fermi_level_per_ev_and_atom": {"0.5 eV": 0.55, "1 eV": 0.61, "1.5 eV": 0.69, "2 eV": 0.79, "2.5 eV": 0.88, "3 eV": 0.93, "3.5 eV": 0.89, "4 eV": 0.76, "4.5 eV": 0.67, "5 eV": 0.57, "5.5 eV": 0.47, "6 eV": 0.41, "6.5 eV": 0.36, "7 eV": 0.32, "7.5 eV": 0.2, "8 eV": 0.02}}, "thermodynamics": {"method": "Our harmonic sums over the modes of cells 1 and 2, in r²SCAN without spin, by our plane-wave PAW DFT code, at constant volume and with no part for electrons or spins.", "known_error": "They weren't checked against measurements. They leave out anharmonicity, expansion, the glass transition and the configurational entropy.", "heat_capacity_j_per_g_k": {"100 K": 0.107, "150 K": 0.136, "200 K": 0.153, "250 K": 0.164, "300 K": 0.17, "400 K": 0.178, "500 K": 0.181, "600 K": 0.183}, "vibrational_entropy_at_300_k_j_per_k_and_mole_of_atoms": 31.5, "zero_point_energy_mev_per_atom": 38.1}, "run_times": ["r²SCAN ground state and Kubo–Greenwood sums in our DFT code, 6 runs (100 atoms): 157 to 193 s each on 16 vCPUs (AMD EPYC).", "r²SCAN relaxation, perturbation theory and Allen–Feldman sums in our DFT code, 2 runs (100 atoms): 552 to 638 s each on 16 vCPUs (AMD EPYC)."]}